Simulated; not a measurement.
{"material": "amorphous Al₆₇Hf₁₇La₁₆ oxynitride with 42% N", "nominal_atomic_percent": {"Al": 29.01, "Hf": 7.36, "La": 6.93, "N": 23.82, "O": 32.89}, "how_its_cells_were_made": "The learned potential PET-MAD-S 1.6 cooled 6 melts of about 99 atoms (starting temperature 3500 to 3800 K) at 77 to 83 K/ps, with its pressure corrected to DFT's, to 45% of their starting temperature, and then to 300 K in a few ps. VASP, in r²SCAN+rVV10 without spin, then relaxed each glass's atoms and volume at 0 K. Springs kept the hot anions from pairing. So fast a quench leaves more disorder than a real glass has, and the composition may really crystallise or unmix.", "cell": "Number 2 of 6. One cell's values scatter about the glass's.", "atoms_in_the_cell": {"Al": 30, "Hf": 8, "La": 7, "N": 25, "O": 34}, "structure": {"method": "A learned potential's quench, last relaxed in r²SCAN+rVV10 by our DFT code.", "cubic_cell_side_angstrom": 10.925, "positions_angstrom": {"Al": [[2.34, 1.75, 10.31], [1.86, 0.84, 4.76], [3.49, 3.85, 1.67], [8.72, 0.56, 6.81], [10.65, 9.82, 5.38], [4.8, 7.25, 9.93], [0.76, 3.57, 8.5], [0.86, 6.3, 9.24], [3.98, 5.75, 3.58], [6.26, 0.8, 2.65], [3.52, 3.08, 4.7], [8.7, 5.05, 1.47], [10.45, 0.89, 9.82], [2.87, 7.95, 7.54], [7.51, 10.02, 4.25], [10.34, 7.72, 3.31], [6.88, 2.38, 8.34], [9.19, 10.46, 1.52], [1.76, 5.06, 6.49], [3.08, 4.7, 9.97], [8.07, 10.8, 9.84], [5.88, 5.13, 0.36], [10.34, 6.83, 6.06], [1.05, 9.92, 2.5], [9.08, 3.94, 6.5], [2.01, 6.88, 1.67], [0.26, 2.04, 6.19], [7.7, 2.45, 0.45], [3.21, 1.02, 2.07], [1.91, 7.62, 4.53]], "Hf": [[2.32, 9.68, 10.51], [6.53, 4.07, 3.51], [7.45, 6.46, 5.0], [10.87, 9.36, 8.36], [2.81, 0.19, 7.51], [10.35, 8.12, 0.34], [5.07, 10.74, 10.53], [5.33, 1.3, 6.04]], "La": [[4.44, 9.31, 4.3], [9.17, 1.77, 3.66], [4.97, 5.18, 7.22], [8.53, 5.72, 9.21], [6.23, 8.89, 7.41], [7.13, 8.04, 1.73], [0.63, 4.44, 3.48]], "N": [[4.87, 0.52, 1.55], [5.03, 4.79, 2.06], [4.75, 5.34, 9.83], [3.15, 1.65, 5.78], [6.07, 0.32, 4.43], [1.35, 8.63, 1.15], [7.71, 10.63, 2.47], [0.35, 3.79, 6.68], [4.5, 10.4, 6.71], [2.96, 3.25, 0.1], [3.48, 0.52, 9.47], [0.84, 0.18, 6.23], [0.85, 1.9, 9.2], [2.0, 9.33, 8.41], [8.95, 10.51, 5.27], [3.15, 7.39, 3.19], [7.57, 4.24, 0.2], [10.49, 7.62, 9.3], [4.53, 7.52, 8.11], [8.05, 4.15, 4.91], [3.06, 4.78, 5.14], [0.62, 8.9, 4.04], [6.71, 8.34, 4.35], [9.35, 0.05, 8.49], [4.21, 8.89, 10.76]], "O": [[2.43, 4.31, 8.32], [0.6, 2.08, 4.37], [2.43, 10.86, 3.33], [9.43, 8.65, 2.19], [9.38, 5.7, 6.91], [8.73, 9.5, 0.05], [10.62, 0.14, 2.34], [3.07, 2.6, 2.95], [7.63, 5.84, 2.7], [9.38, 7.03, 4.58], [9.71, 3.8, 2.24], [10.81, 4.84, 9.35], [6.92, 6.63, 6.93], [10.46, 8.49, 6.58], [6.4, 6.91, 10.84], [2.41, 5.14, 2.23], [9.08, 1.14, 0.18], [8.13, 3.59, 8.05], [9.4, 2.08, 6.19], [0.88, 6.27, 5.23], [9.17, 6.48, 0.54], [0.28, 6.55, 2.33], [2.1, 0.54, 0.78], [7.05, 0.95, 7.23], [2.91, 8.23, 5.81], [6.89, 1.53, 9.98], [2.05, 6.22, 10.6], [5.4, 2.88, 7.57], [5.28, 2.94, 4.61], [6.62, 9.89, 9.51], [5.57, 5.7, 4.56], [1.66, 6.57, 7.64], [7.12, 2.37, 2.23], [0.19, 10.21, 10.29]]}}, "density": {"method": "The volume that VASP's r²SCAN+rVV10 gave after the learned potential's quench.", "known_error": "It was 4% from the measured density (root mean square) in 45 oxide glasses and dense films.", "g_per_cm3": 5.23}, "thermal_conductivity": {"method": "Calculated by the harmonic theory of Allen and Feldman, in r²SCAN+rVV10 without spin, by our plane-wave PAW DFT code. That relaxed the cell's atoms again at its volume, to 0.003 eV/Å, and found its force constants by perturbation theory, at 500 eV and Γ. They were interpolated to 4×4×4 wavevectors, with the long-ranged forces of the Born charges. A mode's diffusivity sums its couplings to the others by the heat flux, and we gave that sum's delta function a Gaussian's standard deviation of 1.3 meV, which is four spacings of the lower half of the modes. The modes have Bose–Einstein statistics, and the structure is frozen at every temperature. Anharmonicity, the long free paths of sound waves, any electrons' heat and a film's interfaces are left out.", "known_error": "It usually reads low, and it failed its check on films. For about 55 bulk oxide glasses at room temperature, it gave a median 0.8 of the measured value, and 0.65 to 1.1 for eight in ten. About a quarter of those were measured as diffusivities, which we multiplied by our own heat capacities. For 19 oxide and nitride films the median was 0.8 too, but that range was 0.5 to 1.6, and it predicted the changes between one laboratory's films no better than assuming none. In–Zn and In–Ga–Zn oxides read 0.45 to 0.75, and no oxide of Hf or Zr could be checked. Other temperatures are nearly unchecked, and the cold values can be much lower still, as Si₃N₄'s was at 100 K.", "at_300_k_w_per_m_k": 0.837, "along_x_y_and_z_at_300_k_w_per_m_k": [0.796, 0.846, 0.867], "by_temperature_w_per_m_k": {"100 K": 0.335, "150 K": 0.514, "200 K": 0.654, "250 K": 0.759, "300 K": 0.837, "400 K": 0.936, "500 K": 0.993, "600 K": 1.03}}, "dielectric_response": {"method": "Perturbation theory in r²SCAN+rVV10 by our DFT code, on a shifted 2×2×2 mesh, with the ions' part from the harmonic modes at Γ. One soft mode can dominate that part in a cell.", "known_error": "These weren't themselves checked against measurements. In 356 oxide cells both constants were a median 2% above those of a method in VASP, whose static constant erred by about 25% against measured oxides. That one was 1.6 to 1.8 times too high for five of nine films with much La or Zr, and only 0.4 to 0.6 of the four highest measured constants, those of Nb₂O₅, SrTa₂O₆, LaLuO₃ and a bismuth borate.", "electronic_dielectric_constant": 4.27, "static_dielectric_constant": 15.9, "mean_born_charges_e": {"Al": 2.7, "Hf": 4.36, "La": 4.06, "N": -2.66, "O": -2.29}}, "run_times": ["r²SCAN+rVV10 relaxation, perturbation theory with a field and Allen–Feldman sums in our DFT code (104 atoms): 548 s on 16 vCPUs (AMD EPYC)."]}